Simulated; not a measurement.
{"material": "amorphous Er₀.₇Zn₀.₃O₁.₃₅ on Si", "family": "amorphous insulators on silicon, germanium and other cubic channels", "design": {"channel": "Si", "host": "Er", "guest": "Zn", "share": 0.3, "nitrogen": 0}, "what": "one cell of amorphous Er₀.₇Zn₀.₃O₁.₃₅", "formula": "Er32Zn14O62", "method": "Quenched from the melt with the learned potential PET-MAD, which also gave the vibrations, and relaxed with its cell in r²SCAN (our DFT code). The gap with vibrations is from one snapshot, so its difference from the gap at rest is noisy. A gap is at Γ. It passes over one filled level for every 20 anions, and up to as many empty ones that are spread over fewer than ten atoms. The optical permittivity is from r²SCAN in VASP.", "check_against_measurements": {"summary": "This method failed its check, against internal photoemission from one group on 12 channels and photoemission from seven groups on silicon. Between channels, a change in the insulator's conduction edge over the channel's valence edge was 0.68 eV off (root mean square), where 0.5 was allowed and predicting no change gives 0.70. A change of insulator was 0.69 eV off for electrons, against 0.64, and 0.87 for holes, against 0.92. Without silica, both were about twice as far off as predicting no change. Against internal photoemission, the conduction edges of insulators other than silica lay 0.5 eV too low on silicon, on average, and 0.5 eV too high on germanium. Barriers for holes were 0.7 eV too high on average, and Al₂O₃'s and HfO₂'s on silicon 0.9 to 2.3 eV too high. Nine of the alloy channels weren't compared, SiGe among them. The channel's gap, which the barrier for electrons subtracts, is unchecked, as are the density, the permittivity and the bonds.", "properties": {}}, "known_limit": "Where our DFT code holds a lanthanide's 4f shell in the core, it uses pslibrary's PAW files with an added f projector. That projector was set by agreement with VASP, so a repeat in VASP isn't wholly independent.", "caveats": ["The learned potential treated Er as Y. DFT has Er with its 4f shell in the core, so the edges leave out any 4f levels.", "By our own rule, a cell is partly crystallised if its cations' strongest Bragg peak is over half a perfect crystal's. Glassy ones have 0.15 to 0.4 of it, and some lie between.", "The hybrid's gaps of these glasses can miss those of real films by about 2 eV either way. Silica's is 9.9 eV against a measured 8.9 (Afanas'ev and Stesmans, 2000)."], "quench_ps": 14.4, "partly_crystallised": false, "density_g_cm3": 8.23, "optical_permittivity_zz": 3.851, "gap_ev": {"r2scan": 2.999, "hse06": 4.054, "dielectric_dependent_pbe0": 4.875, "dielectric_dependent_pbe0_with_vibrations": 4.734}, "cations": {"Er": {"anions_around": 6.344, "median_bond_angstrom": 2.262}, "Zn": {"anions_around": 3.929, "median_bond_angstrom": 1.958}}, "largest_force_left_ev_angstrom": 0.012, "structure_from_learned_potential": {"lattice_angstrom": [[11.498, 0.0, 0.0], [0.0, 11.498, 0.0], [0.0, 0.0, 11.498]], "sites_fractional": [["O", 0.0084, 0.1637, 0.076], ["Er", 0.6359, 0.1405, 0.2017], ["O", 0.8313, 0.1438, 0.5493], ["O", 0.6578, 0.2396, 0.3953], ["Er", 0.9004, 0.3385, 0.0652], ["Er", 0.3879, 0.2692, 0.0713], ["O", 0.4856, 0.5624, 0.8012], ["Zn", 0.8249, 0.5423, 0.6132], ["Er", 0.1663, 0.0204, 0.4572], ["O", 0.9805, 0.3481, 0.2403], ["O", 0.7469, 0.2032, 0.7708], ["Zn", 0.5161, 0.63, 0.2342], ["Er", 0.8632, 0.0335, 0.0837], ["Zn", 0.2812, 0.4865, 0.2368], ["O", 0.0164, 0.8839, 0.4095], ["O", 0.2552, 0.1912, 0.5368], ["Er", 0.3588, 0.2367, 0.6931], ["Er", 0.8677, 0.6995, 0.0714], ["O", 0.3051, 0.2777, 0.877], ["O", 0.8913, 0.6922, 0.8612], ["O", 0.261, 0.1238, 0.078], ["O", 0.9818, 0.36, 0.5094], ["O", 0.4116, 0.5402, 0.3278], ["O", 0.4922, 0.8501, 0.5321], ["O", 0.8157, 0.0907, 0.2803], ["Er", 0.453, 0.9981, 0.9062], ["Zn", 0.0515, 0.6983, 0.8321], ["O", 0.4694, 0.3666, 0.5047], ["O", 0.1334, 0.9229, 0.6299], ["O", 0.5302, 0.3186, 0.7359], ["O", 0.6168, 0.5914, 0.4514], ["O", 0.9146, 0.6177, 0.4968], ["O", 0.5236, 0.1476, 0.9971], ["Er", 0.6347, 0.2858, 0.91], ["Er", 0.5931, 0.5707, 0.9582], ["Er", 0.1306, 0.2218, 0.2208], ["Zn", 0.2333, 0.9291, 0.7655], ["O", 0.7198, 0.8406, 0.4211], ["O", 0.2568, 0.8795, 0.3638], ["O", 0.0455, 0.3568, 0.938], ["Er", 0.8551, 0.982, 0.4363], ["O", 0.2316, 0.371, 0.1264], ["Er", 0.8579, 0.2623, 0.3778], ["Zn", 0.1193, 0.2695, 0.4848], ["O", 0.0362, 0.1447, 0.3896], ["O", 0.7845, 0.4477, 0.3358], ["O", 0.9438, 0.4739, 0.7285], ["O", 0.2071, 0.6228, 0.173], ["Er", 0.0346, 0.7571, 0.5561], ["Er", 0.0179, 0.5005, 0.3653], ["O", 0.1129, 0.9831, 0.8816], ["Zn", 0.6265, 0.742, 0.5402], ["Er", 0.3028, 0.7353, 0.0278], ["Er", 0.3214, 0.6512, 0.7464], ["O", 0.4862, 0.7916, 0.2831], ["O", 0.269, 0.5616, 0.9089], ["Er", 0.7578, 0.801, 0.7874], ["Er", 0.9841, 0.9997, 0.7411], ["O", 0.6849, 0.9769, 0.1127], ["Er", 0.129, 0.5096, 0.0271], ["O", 0.2024, 0.8666, 0.1315], ["O", 0.8855, 0.8671, 0.6392], ["Er", 0.5932, 0.8196, 0.1114], ["Zn", 0.8795, 0.5188, 0.8763], ["O", 0.1667, 0.6458, 0.4295], ["O", 0.4279, 0.894, 0.0558], ["O", 0.9529, 0.8671, 0.1196], ["Er", 0.1347, 0.1882, 0.9238], ["Er", 0.3066, 0.4725, 0.4917], ["O", 0.4929, 0.1221, 0.5698], ["O", 0.0366, 0.1791, 0.7472], ["Er", 0.7781, 0.6449, 0.354], ["O", 0.5012, 0.4026, 0.9897], ["O", 0.2666, 0.12, 0.3167], ["O", 0.1292, 0.6574, 0.6968], ["Er", 0.6469, 0.2268, 0.5943], ["Er", 0.4217, 0.189, 0.4032], ["Zn", 0.3761, 0.4336, 0.8738], ["Er", 0.1021, 0.7725, 0.2633], ["Er", 0.5639, 0.502, 0.6377], ["Er", 0.9031, 0.2885, 0.6769], ["O", 0.1032, 0.7148, 0.9827], ["O", 0.3979, 0.6181, 0.5753], ["O", 0.7324, 0.4001, 0.606], ["Zn", 0.722, 0.0522, 0.8181], ["Er", 0.5945, 0.4149, 0.356], ["O", 0.3555, 0.0476, 0.7508], ["O", 0.937, 0.5299, 0.0408], ["Er", 0.3652, 0.7375, 0.4228], ["O", 0.5021, 0.0399, 0.3032], ["O", 0.3312, 0.8143, 0.8409], ["O", 0.4894, 0.2855, 0.239], ["O", 0.741, 0.4437, 0.929], ["Er", 0.3325, 0.9803, 0.2039], ["Zn", 0.5696, 0.9102, 0.3802], ["O", 0.47, 0.6526, 0.0743], ["O", 0.948, 0.6528, 0.2556], ["O", 0.6909, 0.659, 0.1834], ["Zn", 0.0842, 0.8876, 0.0135], ["O", 0.6954, 0.6567, 0.6721], ["O", 0.1885, 0.3897, 0.3668], ["Zn", 0.1048, 0.4784, 0.7042], ["Zn", 0.4831, 0.9736, 0.6453], ["O", 0.5986, 0.9488, 0.7815], ["O", 0.2538, 0.4271, 0.6697], ["O", 0.6889, 0.7418, 0.9598], ["O", 0.8474, 0.9682, 0.8806], ["O", 0.7547, 0.2154, 0.0592]]}, "structure_after_r2scan": {"lattice_angstrom": [[11.262, 0.011, -0.116], [0.011, 11.305, -0.138], [-0.116, -0.138, 11.508]], "sites_fractional": [["O", 0.0044, 0.1673, 0.073], ["Er", 0.6278, 0.1447, 0.1913], ["O", 0.8266, 0.1419, 0.5424], ["O", 0.6514, 0.243, 0.3936], ["Er", 0.8977, 0.3387, 0.0706], ["Er", 0.3821, 0.2736, 0.0658], ["O", 0.4929, 0.566, 0.8001], ["Zn", 0.8288, 0.5467, 0.6158], ["Er", 0.1691, 0.0166, 0.4572], ["O", 0.9717, 0.3407, 0.2463], ["O", 0.7483, 0.2112, 0.765], ["Zn", 0.51, 0.625, 0.2285], ["Er", 0.8565, 0.0357, 0.0761], ["Zn", 0.2702, 0.4866, 0.2374], ["O", 0.0183, 0.8823, 0.4155], ["O", 0.2541, 0.1876, 0.5376], ["Er", 0.3563, 0.2328, 0.695], ["Er", 0.8593, 0.6916, 0.0814], ["O", 0.2979, 0.2767, 0.8764], ["O", 0.8788, 0.6711, 0.885], ["O", 0.2553, 0.1292, 0.0859], ["O", 0.9776, 0.3589, 0.5069], ["O", 0.4078, 0.5405, 0.3285], ["O", 0.4938, 0.853, 0.5305], ["O", 0.8092, 0.0966, 0.2666], ["Er", 0.4745, 0.9863, 0.9093], ["Zn", 0.0255, 0.7113, 0.8115], ["O", 0.4687, 0.3712, 0.5016], ["O", 0.1456, 0.9239, 0.6286], ["O", 0.5266, 0.3212, 0.7354], ["O", 0.6142, 0.5974, 0.4546], ["O", 0.9161, 0.6183, 0.4958], ["O", 0.5182, 0.1514, 0.996], ["Er", 0.6328, 0.2857, 0.9097], ["Er", 0.5939, 0.5713, 0.9597], ["Er", 0.1294, 0.2221, 0.2209], ["Zn", 0.245, 0.9316, 0.7693], ["O", 0.7286, 0.8499, 0.427], ["O", 0.2594, 0.8753, 0.3621], ["O", 0.0301, 0.3611, 0.9295], ["Er", 0.8641, 0.9967, 0.4128], ["O", 0.2176, 0.3712, 0.1194], ["Er", 0.8503, 0.268, 0.3775], ["Zn", 0.1164, 0.2661, 0.4824], ["O", 0.0281, 0.1345, 0.3888], ["O", 0.7825, 0.4522, 0.3384], ["O", 0.9455, 0.4717, 0.7264], ["O", 0.2039, 0.6261, 0.1656], ["Er", 0.0485, 0.7493, 0.5531], ["Er", 0.0093, 0.4992, 0.3619], ["O", 0.1213, 0.9871, 0.8852], ["Zn", 0.6324, 0.7499, 0.5469], ["Er", 0.2997, 0.7399, 0.024], ["Er", 0.324, 0.6536, 0.75], ["O", 0.491, 0.7895, 0.2866], ["O", 0.2744, 0.5607, 0.9047], ["Er", 0.7619, 0.7941, 0.8049], ["Er", 0.9981, 0.9915, 0.7458], ["O", 0.6737, 0.9819, 0.0948], ["Er", 0.1293, 0.5148, 0.0169], ["O", 0.1956, 0.8668, 0.1325], ["O", 0.9283, 0.8157, 0.6941], ["Er", 0.5893, 0.8206, 0.1207], ["Zn", 0.8912, 0.4983, 0.8845], ["O", 0.1698, 0.6403, 0.4257], ["O", 0.425, 0.8963, 0.0594], ["O", 0.9435, 0.8661, 0.1168], ["Er", 0.1296, 0.192, 0.926], ["Er", 0.3013, 0.4752, 0.493], ["O", 0.4912, 0.123, 0.5654], ["O", 0.0383, 0.1759, 0.7468], ["Er", 0.775, 0.6507, 0.3592], ["O", 0.502, 0.4036, 0.99], ["O", 0.262, 0.1191, 0.3201], ["O", 0.1352, 0.6501, 0.6938], ["Er", 0.645, 0.2314, 0.5913], ["Er", 0.422, 0.1914, 0.4007], ["Zn", 0.382, 0.4313, 0.8642], ["Er", 0.1045, 0.7708, 0.265], ["Er", 0.5635, 0.5078, 0.6356], ["Er", 0.906, 0.2862, 0.673], ["O", 0.1091, 0.7181, 0.9574], ["O", 0.3959, 0.6209, 0.5778], ["O", 0.73, 0.4032, 0.6019], ["Zn", 0.7331, 0.0565, 0.8055], ["Er", 0.5888, 0.4192, 0.3579], ["O", 0.372, 0.0489, 0.7607], ["O", 0.9446, 0.5269, 0.0625], ["Er", 0.3727, 0.7347, 0.4225], ["O", 0.5024, 0.0414, 0.298], ["O", 0.3461, 0.8169, 0.8445], ["O", 0.4816, 0.2881, 0.2359], ["O", 0.7426, 0.4407, 0.9418], ["Er", 0.327, 0.9838, 0.2015], ["Zn", 0.5709, 0.9165, 0.3853], ["O", 0.4679, 0.6555, 0.0714], ["O", 0.9443, 0.6586, 0.2636], ["O", 0.6899, 0.6564, 0.1862], ["Zn", 0.0758, 0.883, 0.0096], ["O", 0.6979, 0.6615, 0.6755], ["O", 0.185, 0.3852, 0.3633], ["Zn", 0.1109, 0.4762, 0.708], ["Zn", 0.4877, 0.9764, 0.6474], ["O", 0.612, 0.9431, 0.7759], ["O", 0.2611, 0.421, 0.6678], ["O", 0.6795, 0.7485, 0.9676], ["O", 0.8555, 0.9718, 0.879], ["O", 0.7502, 0.2159, 0.0555]]}, "run_times": ["r²SCAN and HSE06 on the channel's crystal in our DFT code (8 atoms): 26 s on 16 vCPUs (Intel Xeon).", "melt, quench and vibrations of the glass with PET-MAD, 6 runs (108 atoms): 1,760 to 2,204 s each on 4 vCPUs (AMD EPYC).", "r²SCAN relaxation of the glass in our DFT code, 6 runs (108 atoms): 135 to 1,040 s each on 16 vCPUs (AMD EPYC, Intel Xeon).", "levels of the glass in our DFT code, once with HSE06 and twice with dielectric-dependent PBE0, 6 runs (108 atoms): 291 to 541 s each on 16 vCPUs (AMD EPYC, Intel Xeon).", "melt and quench of the insulator on the channel with PET-MAD, 10 runs (224 atoms): 713 to 1,513 s each on 16 vCPUs (AMD EPYC, Intel Xeon).", "r²SCAN relaxation of the stack in our DFT code, 10 runs (224 atoms): 163 to 412 s each on 16 vCPUs (AMD EPYC, Intel Xeon)."]}